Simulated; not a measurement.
{"formula": "LiTaO3", "space_group": "R3c", "property": "surface energy and band edges", "of": {"face": "(0 1 -1 5)", "terminations": ["O, with Li at 0.28 Å beneath it as cut", "O, with O at 0.33 Å and Ta at 0.44 Å beneath it as cut"]}, "method": {"name": "r²SCAN on a slab", "program": "dft"}, "notes": ["The cut breaks 11.2 Li–O (2.04 to 2.27 Å) and 11.2 Ta–O (1.91 to 2.07 Å) bonds per nm², for the two new faces together.", "The slab's two sides differ, so its energy and stress are their means, and any pair of numbers is in the order of the terminations.", "The slab is bare and stoichiometric. A learned potential (PET-OMat) chose its cut.", "The values leave out spin–orbit coupling.", "The remaining notes are on the crystal's structure and ground state.", "In a wide-gap oxide of Ti, V, Nb, Ta, Mo or W, the gap in r²SCAN is typically 0 to 15% below the measured edge of absorption, by our tests.", "With spin–orbit coupling a gap in r²SCAN is usually too narrow, so it needn't be nearer the real one than the gap without."], "caution": "Some of these results are doubtful; see the notes after them.", "values": {"mean_surface_energy_J_per_m2": null, "ionisation_energy_eV": null, "electron_affinity_eV": null}, "structure": {"cell": {"a": 5.137, "c": 13.801}, "sites": [["Li", "6a", 0, 0, 0], ["Ta", "6a", 0, 0, 0.2169], ["O", "18b", 0.0472, 0.3437, 0.2857]], "relaxed_in": "r²SCAN", "starting_structure": "a measured one from the Crystallography Open Database", "slab": {"atoms": 80, "thickness_A": 18.8, "surface_cell": {"a": 5.14, "b": 9.1, "gamma": 73.6}}}, "ground_state": {"method": "r²SCAN", "program": "dft", "energy_above_hull_meV_per_atom": 0, "magnetic_order": "none"}, "notes_on_the_results": {"notes": ["As cut, the slab has an electric field inside, from a polar cut or from charge that passes between its sides, and it wasn't relaxed. Another termination of this face needn't have one. Such a field tilts a slab's levels, and makes its energy depend on its thickness. So its figures are unreliable, and none is given as a value.", "The remaining notes are on the crystal's structure and ground state.", "Learned potentials relaxed some other structures of this formula and put them higher, and DFT didn't calculate them, so one may still be lower."], "on_the_method": {"known_error": "None applies, since it gives no value."}}, "run_times": {"this_property": ["The learned potential PET-OMat, first guess at the structure, which DFT may not use (10 atoms): 10 s on 4 vCPUs (AMD EPYC).", "The learned potential PET-OMat, screening and relaxations of candidate slabs, 5 runs (at most 128 atoms): from 1.8 min (1 face) to 9.7 min (13 faces) on 16 vCPUs (AMD EPYC), summing to 20 min.", "r²SCAN single point, 13 runs: from 33 s (10 atoms, 1,980 k-points) to 11 min (80 atoms, 66 k-points, cell with vacuum) on 16 vCPUs (AMD EPYC), summing to 36 min.", "r²SCAN single point, 7 runs: from 6 s (10 atoms, 112 k-points) to 44 s (70 atoms, 3 k-points, cell with vacuum) on 4 vCPUs (AMD EPYC), summing to 94 s.", "r²SCAN single point (160 atoms, 36 k-points, cell with vacuum): 12 min on 32 vCPUs (AMD EPYC).", "r²SCAN relaxation in a fixed cell, 3 runs (cell with vacuum): from 5.5 min (70 atoms, 8 k-points, 5 steps) to 7.6 min (110 atoms, 8 k-points, 8 steps) on 16 vCPUs (AMD EPYC), summing to 19 min.", "r²SCAN single point with band energies (110 atoms, 8 k-points, bands at 18 k-points, cell with vacuum): 6.0 min on 16 vCPUs (AMD EPYC).", "r²SCAN single point with band energies (10 atoms, 4×4×4 k-mesh, bands at 1 k-point): 2 s on 4 vCPUs (AMD EPYC).", "HSE06 single point with band energies (10 atoms, 4×4×4 k-mesh, bands at 3 k-points): 14 s on 16 vCPUs (AMD EPYC).", "HSE06 single point (70 atoms, 3 k-points, cell with vacuum): 12 min on 16 vCPUs (AMD EPYC).", "Together these used 31 vCPU-hours.", "These runs were for 6 cuts of its faces together."]}}